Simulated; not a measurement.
{"formula": "Bi2CrPaO6", "space_group": "P1", "property": "effective masses", "method": {"name": "r²SCAN+U without spin–orbit coupling or phonons, as the bare bands' conductivity masses, averaged over each edge's carriers at 300 K", "program": "The DFT code and BoltzTraP2 26.3.1"}, "notes": ["A carrier's mass is the harmonic mean over directions.", "The distance to the next band is the least at one k-point, among the states within 0.1 eV of the edge.", "The moments are held in their order, which a real crystal may have lost at 300 K. Another order, even of nearly the same energy, can halve or double a heavy mass.", "Values are capped at 50 mₑ. A heavier mass is only rough, and the interpolation's noise can make it far too light.", "These masses can depend strongly on the U, and with the same U two codes differed by a quarter in one of our tests. Real carriers in such a crystal may hop as small polarons, which are left out.", "In reality an actinide's 5f bands are much changed by spin–orbit coupling and by correlation, which are left out, so the figures for any edge that is made of them are only a rough guide.", "The remaining notes are on the crystal's structure and ground state.", "Few compounds of Pa have been made, so a missing competing phase is likelier than usual.", "In our tests on oxides, the gap in r²SCAN with a U missed measured ones by 0.5 eV on average, and was about as often too wide as too narrow.", "With spin–orbit coupling a gap in r²SCAN+U is usually too narrow, so it needn't be nearer the real one than the gap without.", "r²SCAN+U can choose the wrong magnetic order, or give one to a crystal that really has none."], "caution": "Some of these results are doubtful; see the notes after them.", "values": {"electron_mass_mₑ": 3.7, "electron_masses_by_direction_mₑ": {"at 10° from [1−1−1]": 2.3, "at 12° from [110]": 4.8, "at 6° from [01−1]": 5.6}, "electron_density_of_states_mass_mₑ": 5.9, "effective_density_of_conduction_states_at_300_K_per_cm3": 3.6e+20, "distance_to_the_next_conduction_band_of_its_spin_eV": 0.04, "hole_mass_mₑ": 3.5, "hole_masses_by_direction_mₑ": {"at 2° from c": 1.3, "at 6° from [1−10]": 14, "at 20° from [11−1]": "over 50"}, "hole_density_of_states_mass_mₑ": 9.2, "effective_density_of_valence_states_at_300_K_per_cm3": 7e+20, "distance_to_the_next_valence_band_of_its_spin_eV": 0.48}, "structure": {"cell": {"a": 5.655, "b": 5.259, "c": 6.576, "alpha": 73.33, "beta": 63.93, "gamma": 84.19}, "sites": [["Bi", "1a", 0, 0, 0], ["Bi", "1a", 0.4276, 0.4519, 0.1996], ["Cr", "1a", 0.176, 0.5734, 0.6332], ["Pa", "1a", 0.6767, 0.0642, 0.6268], ["O", "1a", 0.3598, 0.8441, 0.664], ["O", "1a", 0.3388, 0.2925, 0.8045], ["O", "1a", 0.6387, 0.8152, 0.9818], ["O", "1a", 0.7678, 0.2632, 0.2346], ["O", "1a", 0.924, 0.2756, 0.7235], ["O", "1a", 0.9836, 0.8321, 0.479]], "relaxed_in": "r²SCAN+U (U = 1 eV on Cr)", "starting_structure": "a calculated one from the Alexandria database"}, "ground_state": {"method": "r²SCAN+U", "program": "dft", "energy_above_hull_meV_per_atom": 290, "magnetic_order": "antiferromagnetic"}, "notes_on_the_results": {"notes": ["Holes: 1.26 mₑ at 2° from c, 14.3 at 6° from [1−10] and 190 at 20° from [11−1], with a harmonic mean of 3.46. Their density-of-states mass, with all bands and valleys, is 9.16 mₑ. At the edge's own wavevector, the next band of its spin lies 0.61 eV lower. Among the states within 0.1 eV of the edge, that vertical distance falls to about 0.48 eV.", "The magnetic cell is twice as large as the crystal's primitive cell. That folds the bands, so the next band can be the same one, brought from another wavevector.", "The remaining notes are on the crystal's structure and ground state.", "The crystal's relaxation moved far from the starting structure."], "on_the_method": {"known_error": "We have no test on magnets or on bands as narrow as its electrons' and holes', whose masses depend strongly on the functional and the U, and whose real carriers often hop as small polarons."}}, "run_times": {"this_property": ["r²SCAN+U single point with band energies, 6 runs (20 atoms, 144 k-points, spin-polarised): from 2.4 min (bands at 1 k-point) to 12 min (bands at 320 k-points) on 16 vCPUs (Intel Xeon), summing to 38 min.", "BoltzTraP2, band interpolation and Boltzmann transport (20 atoms, 12 bands, 602 irreducible k-points): 8 s on 4 vCPUs (Intel Xeon).", "Together these used 10 vCPU-hours."]}}